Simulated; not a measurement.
{"formula": "Mg2Pb", "space_group": "Pnma", "property": "optical response and colour of a metal", "method": {"name": "r²SCAN", "program": "dft", "known_error": "In our tests on 21 metals, its reflectance near 633 nm missed the measured one by 4 percentage points in the median, but by 19 to 28 in copper, TiN and AuAl₂, and in an earlier test by 38 in VN."}, "notes": ["The spectrum is that of independent particles, without local fields or spin–orbit coupling. The free electrons' damping isn't calculated, but taken as 0.1 eV. The transitions between bands are smeared by 0.1 eV, and their lifetimes, which would smooth peaks and dips, are left out.", "A reflectance is a flat surface's at normal incidence, and the colour is that of its mirror reflection in daylight. They and ε are means over polarisations. The film is free-standing and has that mean ε, and the sunlight is AM1.5G. The sphere is far smaller than the wavelength, and a value for a range is a mean over photon energy.", "The lowest plasmon is taken as the first energy at which ε₁ rises through zero with an ε₂ under 2, or under 5 if that zero is sharp. The strongest peak of energy loss can lie far higher. Over 8 eV ε₁ often grazes zero, so the plasmon can be many eV wide, and another zero could have counted. Its energy hasn't been tested against measurement.", "The remaining notes are on the crystal's structure and ground state.", "A real form can lie above another if it is made at high pressure or temperature. DFT can also misrank two forms, as r²SCAN puts rutile above anatase, and hcp Co above bcc."], "values": {"unscreened_plasma_energy_of_free_electrons_eV": 3.52, "least_unscreened_plasma_energy_over_polarisations_eV": 3.06, "polarisation_of_plasmon_and_onset": "along b", "lowest_plasmon_eV": 12.08, "interband_onset_eV": null, "reflectance_percent": {"450 nm": 69, "550 nm": 67, "633 nm": 63, "650 nm": 62}, "permittivity_at_633_nm": {"ε1": 11, "ε2": 44}, "interband_ε2": {"0.5 eV": 11, "0.75 eV": 11, "1 eV": 18, "1.25 eV": 23, "1.5 eV": 31, "2 eV": 45, "3 eV": 19, "5 eV": 3.3}, "colour_CIELAB": {"L*": 85, "a*": -1, "b*": -2, "C*": 2}, "sunlight_absorbed_by_an_opaque_piece_percent": 40, "daylight_through_a_10_nm_film_percent": 9, "width_of_hyperbolic_range_eV": 0.0, "absorption_of_a_small_sphere_in_water_um2_per_um3": {"400 to 700 nm": 7.9, "700 to 1350 nm": 2.4}, "mean_interband_ε2_from_800_to_2500_nm": 19}, "structure": {"cell": {"a": 7.619, "b": 4.51, "c": 8.636}, "sites": [["Mg", "4c", 0.0419, 0.25, 0.1691], ["Mg", "4c", 0.1326, 0.25, 0.5541], ["Pb", "4c", 0.2459, 0.25, 0.868]], "relaxed_in": "r²SCAN", "starting_structure": "a calculated one from the Materials Project"}, "ground_state": {"method": "r²SCAN", "program": "dft", "energy_above_hull_meV_per_atom": 65, "magnetic_order": "none"}, "notes_on_the_results": {"notes": ["The free electrons' plasma energy is 3.52 eV (3.6 along a, 3.9 along b and 3.1 along c). The plasmon is given for light polarised along b, where the crystal conducts best. That polarisation's ε₁ first rises through zero at 0.75 eV, but with an ε₂ of 12 that is too damped to count as a plasmon. The lowest zero that is sharp, or has little loss, is the plasmon at 12.08 eV.", "Up to 8 eV, the mean ε₂ of the transitions between bands has a local peak of 45 at 2.0 eV. For light polarised along b, the ε₂ of the transitions between bands is already over 1 at 0.3 eV, the lowest energy that is looked at, so no onset is given. A clear window, in which it stays under 1 just above the plasmon, is looked for only where the plasmon lies under 5 eV.", "At 633 nm, by axis, ε is −1.1 + 44i along a, 15 + 43i along b and 20 + 44i along c. Depending on the polarisation, it reflects 66% along a, 62% along b and 62% along c, a contrast of 4 points.", "The absorption of a small sphere of it in water has no strong, clear peak between 0.5 and 5 eV, but rises to 93 μm² per μm³ by 5 eV. The sphere's plasmon needs ε₁ near −3.5 and a small ε₂.", "From 1.94 eV to 2.23 eV, ε₁ is negative for one polarisation and positive for another, and that is the widest of several such stretches. But to count as hyperbolic it has to be larger in size than ε₂ in both, and no such range is 0.05 eV wide. Within that stretch it comes nearest at 2.12 eV, where ε is −7.0 + 40i along a, 0.31 + 46i along b and 8.5 + 47i along c.", "The remaining notes are on the crystal's structure and ground state.", "The crystal lies 65 meV per atom above another structure of this formula, a measured one (COD 8101623) in space group Fm-3m."]}, "run_times": {"this_property": ["r²SCAN single point with independent-particle optics (12 atoms, 224 k-points, 112-point k-mesh for the optics, 153 bands, k·p interpolation between the k-points): 1.8 min on 4 vCPUs (AMD EPYC)."]}}